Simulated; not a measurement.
{"formula": "SmIrGe2", "space_group": "Immm", "property": "orbital make-up of the electronic states", "method": {"name": "r²SCAN, with Löwdin's projections of the states", "program": "our DFT code", "known_error": "In our tests on 61 crystals, our DFT code and VASP agreed within 0.05 eV on a centre and 1 point on a share nine times in ten, but another choice of orbitals often changes a share by 10 to 60% of itself, and typically moves a centre by 0.1 eV, or by 0.3 for an early metal's d and 0.7 for a metal's p."}, "notes": ["Our DFT code projects the states on free atoms' orbitals, made orthogonal by Löwdin's method, and our own script averages over energy, so counts and shares are approximate.", "A shell's centre is the mean energy of the middle 80% of its filled states, over all its element's atoms, and its marks are the means around their 10% and 90% points. Its count includes its share of the bonds, so a formally empty shell has one too.", "Energies are from the Fermi level, and states are counted down to −12 eV, or −17 for Sm 5d, Ge 4s and Ge 4p. A shell may have gaps between its marks, so its centre is a mean and needn't be a level. Weight in a distant band can pull a mark far out, and the centre too.", "Densities of states are of both spins, and are converged to about 5%, except beside narrow peaks and in dips. Those at the Fermi level are averaged over about 0.1 eV, so beside a steep edge they take in its tail.", "The rest of the states lies in shells that aren't named, such as most elements' outer s, or in no orbital, as between the atoms. Most metals' empty p shells aren't projected on, so their neighbours' counts and shares take in part of that weight.", "The d shell of Sm is wide enough to take in part of the neighbours' states, so its weight in the filled states and at the Fermi level can be too high.", "These states are calculated without spin–orbit coupling, which would split Ir 5d.", "The remaining notes are on the crystal's structure and ground state.", "Sm is calculated as trivalent, with its 4f electrons held in the core, so their moment and levels are left out. Its PAW file is pslibrary's, regenerated with an added f projector that was set by agreement with VASP.", "The ground state's values with spin–orbit coupling are our DFT code's without it, plus the changes that VASP finds in r²SCAN, since our DFT code can't add it with our PAW files that hold 4f electrons in the core."], "caution": "The crystal's structure or ground state is in some doubt; see the notes after the results.", "structure": {"cell": {"a": 4.328, "b": 8.9, "c": 16.144}, "sites": [["Sm", "4g", 0, 0.2404, 0], ["Sm", "4i", 0, 0, 0.2065], ["Ir", "8l", 0, 0.2476, 0.3542], ["Ge", "4i", 0, 0, 0.4221], ["Ge", "4j", 0.5, 0, 0.077], ["Ge", "8l", 0, 0.3449, 0.1999]], "relaxed_in": "r²SCAN", "starting_structure": "a calculated one from the Materials Project"}, "values": {"filled_shells": {"Sm 5d": {"electrons_per_atom": 2.2, "centre_eV": -2.78, "lower_mark_eV": -8.3, "upper_mark_eV": -0.5}, "Ir 5d": {"electrons_per_atom": 8.1, "centre_eV": -3.02, "lower_mark_eV": -5.2, "upper_mark_eV": -1.2}, "Ge 4s": {"electrons_per_atom": 1.4, "centre_eV": -8.91, "lower_mark_eV": -10.8, "upper_mark_eV": -3.9}, "Ge 4p": {"electrons_per_atom": 2.7, "centre_eV": -3.3, "lower_mark_eV": -6.8, "upper_mark_eV": -0.8}}, "states_at_the_fermi_level_per_eV_per_atom": 0.31, "mean_states_per_eV_per_atom_in_ranges_from_the_fermi_level": {"−1.5 to 0 eV": 0.56, "−0.3 to 0 eV": 0.37, "0 to 0.3 eV": 0.29, "0 to 1.5 eV": 0.28}, "shares_at_the_fermi_level_percent": {"Sm 5d": 33, "Ge 4p": 32, "Ir 5d": 26, "Ge 4s": 4, "the rest": 6}, "states_at_the_fermi_level_per_eV_per_atom_of_its_element": {"Sm 5d": 0.41, "Ir 5d": 0.32, "Ge 4s": 0.022, "Ge 4p": 0.2}}, "ground_state": {"method": "r²SCAN", "program": "our DFT code", "energy_above_hull_meV_per_atom": 0, "magnetic_order_without_4f_moments": "none"}, "notes_on_the_results": {"notes": ["Within 1.5 eV of the Fermi level the density of states, per eV and atom and averaged over about 0.1 eV, is highest (0.82) at −0.80 eV. Within 1.5 eV of the Fermi level it is lowest (0.21) at +1.35 eV.", "The remaining notes are on the crystal's structure and ground state.", "Learned potentials relaxed some other structures of this formula and put them higher, and DFT didn't calculate them, so one may still be lower."]}, "run_times": {"this_property": ["Our DFT code, r²SCAN single point with density of states (16 atoms, 9×9×9 k-mesh, 16×16×16 k-mesh for the density of states): 3.3 min on 16 vCPUs (AMD EPYC)."]}}